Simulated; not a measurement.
{"formula": "SrZnPF", "space_group": "P4/nmm", "property": "vacancy", "of": {"defect": "Sr vacancy", "charge": 0}, "method": {"name": "r²SCAN supercell, relaxed in a fixed cell", "program": "dft", "known_error": "In 25 pure metals the vacancy's energy was 0.3 eV from the measured one on average and up to 1.1 eV off, and five vacancies other than O's in compounds with a gap were 0.2 to 1.1 eV too low; no alloy or metallic compound was checked, and of magnetic compounds only two oxides, whose O vacancies were 0.3 and 0.9 eV too high."}, "notes": ["It is in a supercell of 64 atoms that repeats every 11.4 Å.", "In the compound the chemical potential of Sr is at most its element's, and wherever it is lower, the vacancy costs less by as much.", "Only the neutral defect was calculated, though in a crystal with a gap a charged one may cost less.", "The remaining notes are on the crystal's structure and ground state.", "The gap in r²SCAN is typically 20 to 30% too narrow, by our tests."], "caution": "Some of these results are doubtful; see the notes after them.", "structure": {"origin_choice": 2, "cell": {"a": 4.013, "c": 9.014}, "sites": [["Sr", "2c", 0.25, 0.25, 0.3412], ["Zn", "2a", 0.75, 0.25, 0], ["P", "2c", 0.25, 0.25, 0.8392], ["F", "2b", 0.75, 0.25, 0.5]], "relaxed_in": "r²SCAN", "starting_structure": "a measured one from the Crystallography Open Database"}, "values": {"formation_energy_with_its_atom_put_in_its_element_eV": 5.49, "the_same_with_no_atom_moved_eV": 6.45, "element_as": "fcc Sr (space group Fm-3m, ferromagnetic in r²SCAN, unlike the real metal; the moments lower that metal by about 8 meV per Sr atom)", "change_of_net_moment_muB": 0.0}, "ground_state": {"method": "r²SCAN", "program": "dft", "energy_above_hull_meV_per_atom": 0, "magnetic_order": "none"}, "notes_on_the_results": {"notes": ["Relaxing moves the nearest atoms: 4 F by 0.21 Å outwards.", "The crystal's gap in r²SCAN is 1.19 eV, and the vacancy leaves 2.0 holes in the valence band or near it. Electrons or holes crowd the band of so small a cell, and an estimate of that, 0.25 eV, has been taken off the energy. Even so, the vacancy's energy can lie 0.5 eV from a lone one's.", "Many real oxides, nitrides and halides trap a hole on one or two anions beside a cation's vacancy, and a functional without exact exchange tends to spread it. So such a vacancy's empty levels may lie much deeper in the gap, and nothing here shows that it is a shallow acceptor.", "A learned potential (PET-OMat) gave DFT its first guess, and found no other low minimum by pushing the atoms around this vacancy. A further starting structure for DFT had a new bond between two of the vacancy's anions. That gave no clearly lower form."]}, "run_times": {"this_property": ["The learned potential PET-OMat, relaxations of a supercell with a vacancy (63 atoms, 1 defect position): 37 s on 16 vCPUs (AMD EPYC).", "r²SCAN relaxation in a fixed cell, 3 runs (9 k-points): from 19 s (63 atoms, 4 steps) to 46 s (63 atoms, 7 steps) on 16 vCPUs (AMD EPYC), summing to 88 s.", "r²SCAN single point, 5 runs (63 atoms): from 19 s (16 k-points) to 36 s (9 k-points, spin-polarised) on 16 vCPUs (AMD EPYC), summing to 2.3 min.", "r²SCAN single point, 3 runs: from 6 s (8 atoms, 72 k-points) to 43 s (63 atoms, 9 k-points) on 4 vCPUs (AMD EPYC), summing to 59 s.", "Together these used 74 vCPU-minutes.", "Its runs, timed or not, include those on the perfect crystal, but not any shared ones behind its element's energy."]}}